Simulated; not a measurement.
{"material": "amorphous Si₆₀Al₂₇B₁₃ oxide", "family": "silicate glasses and oxynitrides", "design": {"base": "Si", "second": "B", "second_percent": 13, "third": "Al", "third_percent": 27, "fourth": null, "fourth_percent": 0, "nitrogen": 0}, "nominal_atomic_percent": {"Al": 9.64, "B": 4.64, "O": 64.29, "Si": 21.43}, "method": "One cell of this glass, which learned potentials quenched from the melt and DFT then relaxed. One cell's values scatter about the glass's. Springs kept the hot anions from pairing. So fast a quench leaves more disorder than a real glass has, and the composition may really crystallise or unmix. VASP then calculated the cells in r²SCAN+rVV10 at one k-point, without spin. A learned potential proposes how the ions follow a strain or a field, and directions in which it slides are pinned. That can leave one cell's modulus a fifth too high. The moduli are Voigt's averages, an upper bound. Neighbours are counted within 1.32 times the cation's usual distance to its three nearest anions, and their means are over the cations. The mean bond length averages each kind of bond's median. The formation energy is from the elements' crystals and molecules, with no correction. The electrons' responses are plain r²SCAN's. The spectrum is of independent electrons on a finer mesh, with the empty bands raised by HSE06's shift. Tauc's line is fitted where α is 30,000 to 200,000 per cm, and no gap is given where it ends well below the cells' lowest transitions. The index is at 633 nm, from ε∞ in a finite field, with that spectrum's dispersion.", "check_against_measurements": {"summary": "Against measurements on dense films and bulk glasses of oxides and oxynitrides, this method's mean error, and its root-mean-square error in a change, were: density 1% low and 5% (45 cases); Young's modulus 18% low and 21% (29 cases); index 1% high and 3% (34 cases); dielectric constant κ 3% low and 37% (76 cases); Tauc gap 13% low and 23% (31 cases, and 1 with no value). Over amorphous materials of all sorts, they were 1% high and 2% for 50 bond lengths, and 1% high and 13% for 53 coordination numbers. No formation energy or thermal conductivity was compared.", "properties": {"density": {"bar": "met", "least_change_taken_as_resolved": "12%"}, "Young's modulus": {"bar": "missed, with an error in a change of 21% (23% among films), against a bar of 11% and 64% for predicting no change", "least_change_taken_as_resolved": "26%"}, "refractive index": {"bar": "missed, with an error in a change of 4.1% among films, against a bar of 3.5% and 19% for predicting no change", "least_change_taken_as_resolved": "7%"}, "dielectric constant κ": {"bar": "missed, with an error in a change of 37% (45% among films), against a bar of 15% and 90% for predicting no change", "least_change_taken_as_resolved": "57%"}, "Tauc gap": {"bar": "missed, with an error in a change of 23%, against a bar of 9% and 39% for predicting no change", "least_change_taken_as_resolved": "26%"}, "mean bond length": {"bar": "missed, with an error in a change of 2.7% among films, against a bar of 2% and 22% for predicting no change", "least_change_taken_as_resolved": "4%"}, "mean coordination number": {"bar": "missed, with an error in a change of 13% (15% among films), against a bar of 10% and 69% for predicting no change", "least_change_taken_as_resolved": "17%"}}}, "atoms_in_the_cell": {"Al": 9, "B": 5, "O": 63, "Si": 21}, "density_g_per_cm3": 2.22, "youngs_modulus_gpa": 56.226, "mean_coordination": 3.857, "mean_bond_length_angstrom": 1.623, "formation_energy_ev_per_atom": -2.918, "bulk_modulus_gpa": 41.312, "shear_modulus_gpa": 22.081, "failures": [], "structure_from_the_learned_potential": {"cubic_cell_side_angstrom": 11.25, "positions_angstrom": {"Al": [[10.157, 2.63, 1.311], [3.093, 2.355, 8.788], [5.514, 1.419, 5.492], [5.738, 4.728, 1.235], [1.889, 5.126, 9.887], [4.347, 2.023, 2.405], [4.686, 6.215, 9.925], [4.884, 7.986, 7.473], [0.37, 5.404, 1.545]], "B": [[0.88, 3.362, 10.844], [7.556, 1.808, 0.149], [10.678, 9.755, 11.068], [8.304, 6.134, 4.8], [3.038, 5.8, 7.552]], "O": [[9.163, 8.722, 2.839], [8.712, 2.405, 0.406], [3.039, 10.459, 6.438], [3.059, 9.551, 10.78], [4.246, 6.372, 8.13], [7.39, 4.786, 1.633], [9.118, 8.635, 7.763], [0.597, 9.08, 0.099], [0.269, 2.412, 0.227], [5.193, 3.181, 1.596], [6.439, 2.825, 5.817], [1.946, 3.297, 9.92], [6.566, 7.998, 7.429], [10.487, 1.95, 2.858], [6.572, 2.313, 10.58], [8.946, 6.807, 1.112], [11.186, 6.902, 2.289], [4.587, 3.211, 9.046], [5.714, 4.916, 10.576], [1.953, 5.833, 8.362], [9.066, 3.526, 6.184], [4.981, 0.361, 2.093], [5.514, 10.342, 10.894], [8.395, 7.102, 5.753], [2.616, 2.163, 2.38], [3.158, 5.906, 10.804], [3.904, 8.072, 6.066], [2.15, 10.235, 1.974], [8.346, 6.24, 8.25], [2.965, 5.171, 6.358], [4.664, 6.039, 1.638], [8.926, 0.087, 7.822], [4.445, 9.595, 8.465], [5.106, 7.855, 10.165], [4.405, 9.772, 4.129], [8.764, 0.056, 3.016], [10.067, 4.448, 1.536], [9.806, 0.837, 5.272], [10.255, 9.869, 9.776], [5.088, 0.649, 6.987], [7.476, 5.051, 4.917], [6.384, 9.773, 2.229], [2.609, 7.75, 1.326], [1.958, 9.177, 4.432], [0.594, 4.786, 11.011], [11.135, 10.265, 3.224], [1.899, 3.213, 4.753], [8.678, 5.032, 10.551], [2.061, 5.236, 1.884], [3.2, 0.623, 8.834], [6.33, 0.254, 4.45], [4.146, 1.823, 4.29], [11.034, 10.494, 7.208], [9.926, 10.292, 0.825], [7.309, 0.581, 0.722], [0.383, 4.307, 6.519], [2.468, 2.784, 7.256], [1.768, 0.516, 4.228], [7.202, 3.958, 8.649], [10.83, 1.96, 7.371], [9.069, 6.246, 3.689], [9.932, 4.143, 8.527], [8.216, 2.544, 3.953]], "Si": [[9.738, 10.164, 2.444], [7.754, 3.478, 5.213], [8.075, 7.499, 7.287], [3.913, 11.067, 7.654], [5.577, 10.583, 3.42], [1.448, 10.373, 3.451], [6.022, 3.508, 9.662], [8.699, 5.227, 0.885], [8.539, 4.834, 8.978], [1.927, 3.867, 6.234], [2.474, 1.944, 3.96], [3.32, 9.34, 5.287], [9.324, 1.368, 3.809], [2.072, 9.162, 0.763], [10.37, 3.493, 7.111], [9.627, 7.224, 2.534], [10.159, 0.598, 6.818], [6.101, 10.868, 1.036], [4.511, 9.339, 10.141], [9.816, 9.992, 8.229], [3.137, 6.229, 1.263]]}}, "structure_relaxed_by_dft": {"cubic_cell_side_angstrom": 11.233, "positions_angstrom": {"Al": [[10.154, 2.627, 1.315], [3.081, 2.362, 8.762], [5.493, 1.422, 5.482], [5.73, 4.709, 1.228], [1.879, 5.134, 9.856], [4.329, 2.01, 2.385], [4.683, 6.187, 9.901], [4.876, 7.966, 7.475], [0.369, 5.409, 1.53]], "B": [[0.876, 3.367, 10.816], [7.557, 1.797, 0.153], [10.664, 9.751, 11.055], [8.294, 6.139, 4.793], [3.03, 5.805, 7.519]], "O": [[9.128, 8.718, 2.831], [8.714, 2.394, 0.417], [3.015, 10.439, 6.44], [3.062, 9.529, 10.767], [4.248, 6.347, 8.114], [7.377, 4.75, 1.642], [9.101, 8.632, 7.76], [0.598, 9.075, 0.112], [0.274, 2.415, 0.225], [5.162, 3.161, 1.551], [6.421, 2.826, 5.81], [1.936, 3.308, 9.882], [6.556, 7.979, 7.433], [10.492, 1.962, 2.867], [6.578, 2.3, 10.557], [8.9, 6.798, 1.114], [11.161, 6.915, 2.252], [4.577, 3.208, 9.038], [5.717, 4.903, 10.563], [1.948, 5.848, 8.335], [9.053, 3.524, 6.193], [4.971, 0.35, 2.092], [5.521, 10.309, 10.883], [8.386, 7.117, 5.738], [2.601, 2.141, 2.356], [3.161, 5.877, 10.789], [3.888, 8.05, 6.076], [2.16, 10.212, 1.984], [8.359, 6.225, 8.224], [2.957, 5.178, 6.32], [4.666, 6.021, 1.647], [8.923, 0.102, 7.817], [4.442, 9.584, 8.454], [5.096, 7.827, 10.138], [4.381, 9.754, 4.133], [8.749, 0.075, 3.014], [10.057, 4.447, 1.538], [9.801, 0.839, 5.268], [10.247, 9.863, 9.763], [5.071, 0.646, 6.975], [7.467, 5.055, 4.925], [6.375, 9.74, 2.239], [2.601, 7.723, 1.319], [1.937, 9.147, 4.437], [0.588, 4.802, 10.986], [11.113, 10.249, 3.22], [1.887, 3.215, 4.721], [8.663, 5.022, 10.54], [2.052, 5.213, 1.888], [3.175, 0.628, 8.826], [6.314, 0.253, 4.45], [4.137, 1.824, 4.268], [11.031, 10.476, 7.197], [9.905, 10.291, 0.826], [7.298, 0.574, 0.734], [0.382, 4.311, 6.497], [2.474, 2.789, 7.223], [1.766, 0.509, 4.227], [7.199, 3.947, 8.628], [10.839, 1.96, 7.362], [9.068, 6.237, 3.683], [9.933, 4.126, 8.533], [8.211, 2.558, 3.957]], "Si": [[9.714, 10.157, 2.442], [7.741, 3.485, 5.222], [8.067, 7.493, 7.277], [3.896, 11.049, 7.651], [5.561, 10.557, 3.426], [1.442, 10.348, 3.453], [6.02, 3.495, 9.646], [8.679, 5.211, 0.892], [8.535, 4.824, 8.965], [1.925, 3.872, 6.201], [2.461, 1.938, 3.94], [3.299, 9.314, 5.293], [9.319, 1.381, 3.811], [2.074, 9.144, 0.767], [10.365, 3.489, 7.108], [9.602, 7.221, 2.525], [10.159, 0.601, 6.813], [6.098, 10.836, 1.043], [4.512, 9.315, 10.125], [9.808, 9.982, 8.221], [3.137, 6.203, 1.266]]}}, "run_times": ["melt and quench on the learned potential PET-MAD-S 1.6, 6 runs (98 atoms): 4,303 to 10,274 s each on 4 vCPUs (AMD EPYC, Intel Xeon).", "r²SCAN+rVV10 relaxation in VASP, 6 runs (98 atoms): 198 to 722 s each on 16 vCPUs (AMD EPYC, Intel Xeon).", "r²SCAN response to a field in VASP, 3 runs (98 atoms): 831 to 1,551 s each on 16 vCPUs (AMD EPYC, Intel Xeon).", "r²SCAN+rVV10 force constants in VASP, 3 runs (98 atoms): 342 to 700 s each on 16 vCPUs (AMD EPYC, Intel Xeon).", "r²SCAN+rVV10 elastic constants in VASP, 5 runs (98 atoms): 583 to 1,071 s each on 16 vCPUs (AMD EPYC, Intel Xeon).", "HSE06 levels in VASP, 3 runs (98 atoms): 135 to 148 s each on 16 vCPUs (AMD EPYC).", "r²SCAN optical spectrum in VASP, 3 runs (98 atoms): 440 to 607 s each on 16 vCPUs (AMD EPYC, Intel Xeon).", "r²SCAN response to a field in VASP (again, by damped steps, as the Born charges had missed their sum rule) (98 atoms): 1,138 s on 16 vCPUs (Intel Xeon)."]}